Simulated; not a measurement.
{"formula": "Ca2GaBi4", "space_group": "I4/mmm", "property": "orbital make-up of the electronic states", "method": {"name": "r²SCAN+rVV10, with Löwdin's projections of the states", "program": "our DFT code", "known_error": "In our tests on 61 crystals, our DFT code and VASP agreed within 0.05 eV on a centre and 1 point on a share nine times in ten, but another choice of orbitals often changes a share by 10 to 60% of itself, and typically moves a centre by 0.1 eV, or by 0.3 for an early metal's d and 0.7 for a metal's p."}, "notes": ["Our DFT code projects the states on free atoms' orbitals, made orthogonal by Löwdin's method, and our own script averages over energy, so counts and shares are approximate.", "A shell's centre is the mean energy of the middle 80% of its filled states, over all its element's atoms, and its marks are the means around their 10% and 90% points. Its count includes its share of the bonds, so a formally empty shell has one too.", "Energies are from the Fermi level, and states are counted down to −17 eV. A shell may have gaps between its marks, so its centre is a mean and needn't be a level. Weight in a distant band can pull a mark far out, and the centre too.", "Densities of states are of both spins, and are converged to about 5%, except beside narrow peaks and in dips. Those at the Fermi level are averaged over about 0.1 eV, so beside a steep edge they take in its tail.", "The rest of the states lies in shells that aren't named, such as most elements' outer s, or in no orbital, as between the atoms. Most metals' empty p shells aren't projected on, so their neighbours' counts and shares take in part of that weight.", "The empty d shell of Ca is projected on for the shares, and not for the counts.", "The d shell of Ca is wide enough to take in part of the neighbours' states, so its weight at the Fermi level can be too high.", "These states are calculated without spin–orbit coupling, which would split Bi 6p."], "values": {"filled_shells": {"Ga 4s": {"electrons_per_atom": 1.8, "centre_eV": -5.2, "lower_mark_eV": -7.2, "upper_mark_eV": -0.9}, "Ga 4p": {"electrons_per_atom": 1.9, "centre_eV": null, "lower_mark_eV": null, "upper_mark_eV": -1.0}, "Bi 6s": {"electrons_per_atom": 1.8, "centre_eV": -10.85, "lower_mark_eV": -12.3, "upper_mark_eV": -6.6}, "Bi 6p": {"electrons_per_atom": 3.6, "centre_eV": -2.46, "lower_mark_eV": -5.6, "upper_mark_eV": -0.6}}, "states_at_the_fermi_level_per_eV_per_atom": 0.34, "mean_states_per_eV_per_atom_in_ranges_from_the_fermi_level": {"−1.5 to 0 eV": 0.5, "−0.3 to 0 eV": 0.37, "0 to 0.3 eV": 0.32, "0 to 1.5 eV": 0.41}, "shares_at_the_fermi_level_percent": {"Bi 6p": 68, "Ca 3d": 15, "Ga 4p": 6, "Bi 6s": 5, "Ga 4s": 2, "the rest": 3}, "states_at_the_fermi_level_per_eV_per_atom_of_its_element": {"Ca 3d": 0.19, "Ga 4s": 0.059, "Ga 4p": 0.15, "Bi 6s": 0.028, "Bi 6p": 0.41}}, "structure": {"cell": {"a": 6.673, "c": 9.61}, "sites": [["Ca", "4c", 0, 0.5, 0], ["Ga", "2a", 0, 0, 0], ["Bi", "8f", 0.25, 0.25, 0.25]], "relaxed_in": "r²SCAN+rVV10", "starting_structure": "a calculated one from the Alexandria database"}, "ground_state": {"method": "r²SCAN+rVV10", "program": "our DFT code", "energy_above_hull_meV_per_atom": 87, "magnetic_order": "none"}, "notes_on_the_results": {"notes": ["Part of Ga 4p lies far down, among the s bands, which pull its lower mark down to −10.8 eV, and can pull its centre too, which comes out at −3.33 eV, so neither is given as a value.", "Within 1.5 eV of the Fermi level the density of states, per eV and atom and averaged over about 0.1 eV, is highest (0.74) at −1.20 eV. Within 1.5 eV of the Fermi level it is lowest (0.31) at +0.40 eV."]}, "run_times": {"this_property": ["Our DFT code, r²SCAN+rVV10 single point with density of states, 2 runs (7 atoms, 8×8×8 k-mesh, 14×14×14 k-mesh for the density of states): 21 to 23 s each on 16 vCPUs (AMD EPYC).", "Of these, the runs added for the analysis of the shells (methods run: r²SCAN+rVV10) used 6.1 vCPU-minutes.", "Of these, the runs added for the analysis of the Fermi level (methods run: r²SCAN+rVV10) used 5.6 vCPU-minutes.", "A calculation may also rest on runs that weren't added for it."]}}